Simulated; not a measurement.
{"title": "Dissociative adsorption, on bare α-quartz SiO₂(0001), closed by siloxane bridges: MgCp₂ dissociates at its bond to Cp", "sort": "dissociative adsorption", "process": "Steps of this sort occur in chemical vapour and atomic layer deposition. These molecules and this surface are one of many combinations that were calculated for comparison, and need not be a working process.", "equation": "MgCp₂ → Mg(C₅H₅)* + C₅H₅*", "notation": "A star marks what is bound to the surface. Cp is cyclopentadienyl.", "surface": "bare α-quartz SiO₂(0001), closed by siloxane bridges", "molecules": ["MgCp₂, bis(cyclopentadienyl)magnesium"], "series": [{"series": "on several surfaces: MgCp₂ dissociates at its bond to Cp", "what_changes": "the surface", "here": "bare α-quartz SiO₂(0001), closed by siloxane bridges"}], "method": {"slab": "The slab was cut from the bulk crystal, with five planes of Si. Its lowest layers are held at the bulk's places, and their cut bonds are capped with OH. Its top was annealed with the learned potential PET-MAD-S 1.6, and r²SCAN+rVV10 then chose among several forms. The cell has r²SCAN+rVV10's own lattice constants. Its highest filled level lies at its back. For this record DFT relaxed all but the 56 held atoms of the slab's 126 (Si₃₅H₁₄O₇₇), in a periodic cell of 12.88 by 12.88 Å at 120° (1.44 nm²) that is 27.5 Å high. Any DFT that went into making the slab beforehand, as for its lattice constants, was done in our DFT code, another plane-wave PAW code.", "dft": "Plane-wave PAW DFT in VASP 6.6.1, with a cutoff of 500 eV, the Γ point alone, Gaussian smearing of 0.01 eV and a dipole correction. Each gas is one molecule in a box, at the same cutoff. The PAW datasets are VASP's C_GW_new, H_GW, Mg, O_GW_new and Si, whose projectors are applied in real space on slabs. Structures were converged on r²SCAN+rVV10's own forces, to 0.03 eV/Å unless a doubt says otherwise, by our optimiser, in which a learned potential only chooses the next point. Each energy is then a single point from a fresh start, with its total moment held at a whole number. Where a closed shell on a slab had orbitals that polarise easily, or a narrow gap, a start with opposed moments was tried too, and a triplet if that won, if the gap was narrow or, in r²SCAN+rVV10, if one atom had filled and empty levels close together. A molecule with a small gap was tried at other total moments. Other methods began from r²SCAN+rVV10's moments, and on a slab kept an open shell's total. The lowest state is given, and that search can miss a lower one. The values in HSE06-D3(BJ), rev-vdW-DF2 and RPBE are such single points on r²SCAN+rVV10's structures, and not those methods' own minima or saddles. RPBE has no dispersion term, so can put a state that dispersion binds, as it does a large adsorbed molecule, far too high. Short launches in RPBE start each run, seed its spins, and print the charges of r²SCAN+rVV10's orbitals, which they then hold still. Their energies and forces, of which VASP can warn, aren't used.", "search": "Paths were searched with the potential PET-MAD (PET-MAD-S 1.6, learned from r²SCAN without spin), with D3(BJ) added. From 4 choices of reacting atoms it relaxed 224 poses with the bonds half made, tried to climb from 34 of them to saddles, and drove the bonds from 52 other starts, and found 38 paths, repeats included. A second learned potential made 117 further searches for saddles and relaxed 200 poses of the adsorbed gas. One of the lowest paths was then tried in DFT. Each saddle has a negative curvature in DFT, and was followed down on both sides. A lower path, or another reaction altogether, may exist. Any barrier between the gas and the path's start wasn't searched for in DFT."}, "known_errors": ["This sort of step missed our check against measurements. Against 2 measured activation energies of water's and methanol's sticking on Si(001), with zero-point terms added, r²SCAN+rVV10 was off by 0.45 eV on average (123% of their mean size), and too low in each. On the same structures the error was 0.27 eV (74%) in HSE06-D3(BJ), 0.33 eV (92%) in rev-vdW-DF2, 0.15 eV (40%) in RPBE. An apparent activation energy of sticking is only a rough measure of the saddle's energy from the gas. No precursor was checked. These checks, and any counts of repeated searches, are from calculations in our DFT code, another code. On our DFT code's structures for 81 cases, VASP's barriers and energies differed from that code's by a mean 0.016 eV in r²SCAN+rVV10 (1.4% of their mean size), by 0.009 eV or less in HSE06-D3(BJ) and RPBE (under 1%), and by 0.031 eV in rev-vdW-DF2 (3%). In the 38 quickest of 64 cases that were repeated whole, r²SCAN+rVV10's values differed by a median 0.013 eV (1%). But three of those searches ended with another path or site, and had values up to fourfold, or 1.5 eV, apart.", "In 97 random steps of this kind, searched with one potential, a second search with twice the tries found a path more than 0.1 eV lower, or one with no barrier, in 16, where barriers averaged 0.9 eV. Three slower ones hadn't ended, and neither search can find a mechanism that wasn't among its routes.", "In our DFT code, a finer k-mesh moved barriers and reaction energies by under 0.01 eV on average (under 1%), and by 0.17 eV at most.", "Energies are electronic ones, extrapolated to no smearing, with no zero-point, thermal or entropy terms and no spin–orbit coupling. They hold for this slab and coverage, and the slab's size wasn't varied for this case."], "doubts": ["This face is a dense and perfect network, which holds both Si atoms of an opened bridge close together. So a high energy here is probably mostly strain, and says little about an amorphous film's siloxane bridges."], "reacting_bonds": {"site_and_mechanism": "with the molecule's Mg brought to an O atom bonded to two Si, and its C to a Si atom bonded to four O, across the bond between those", "bonds_to_form": ["Mg127–O81", "C138–Si69"], "bonds_to_break": ["Mg127–C138", "Mg127–C139", "Mg127–C140", "Mg127–C141", "Mg127–C142", "O81–Si69"]}, "outcome": "Three saddles were found on the path.", "values": [{"quantity": "barrier", "definition": "The energy of saddle 3 less that of the path's start. It's the path's largest rise from a minimum to a later saddle.", "eV": null, "withheld_because": ["The ligand is on a five-fold Si before the top saddle, which only cuts an Si–O bond, so this is probably a further reaction's value."]}, {"quantity": "saddle's energy from the gas", "definition": "The energy of saddle 3 less that of the reactants apart. It's negative where the saddle lies below the gas's level.", "eV": null, "withheld_because": ["The ligand is on a five-fold Si before the top saddle, which only cuts an Si–O bond, so this is probably a further reaction's value."]}, {"quantity": "reverse barrier", "definition": "The energy of saddle 2 less that of intermediate 2. It's the largest such rise on the way back from the path's end. In HSE06-D3(BJ), rev-vdW-DF2 and RPBE, another of the path's saddles or minima gives a larger value, which is the one given.", "eV": null, "withheld_because": ["The ligand is on a five-fold Si before the top saddle, which only cuts an Si–O bond, so this is probably a further reaction's value."]}, {"quantity": "largest rise", "definition": "Each method's own largest rise from one state to a later one, between the reactants and the products, among the states that it calculated. In r²SCAN+rVV10 it's from the path's start to saddle 3.", "eV": null, "withheld_because": ["The ligand is on a five-fold Si before the top saddle, which only cuts an Si–O bond, so this is probably a further reaction's value."]}, {"quantity": "adsorption energy", "definition": "The energy of the path's start less that of the reactants apart. It's negative where the gas binds, before it reacts. Only places near the reacting sites were searched.", "eV": {"r²SCAN+rVV10": -0.43, "HSE06-D3(BJ)": -0.53, "rev-vdW-DF2": -0.39, "RPBE": 0.25}, "agreement": "The slab's 3 methods with dispersion agree on the sign, and span 0.14 eV, or 33% of r²SCAN+rVV10's value. RPBE, without dispersion, has the opposite sign to r²SCAN+rVV10."}, {"quantity": "reaction energy", "definition": "The energy of the path's end less that of the reactants apart. It's negative where the step releases energy. The product is the minimum in which this path ends, and may not be the lowest.", "eV": null, "withheld_because": ["The ligand is on a five-fold Si before the top saddle, which only cuts an Si–O bond, so this is probably a further reaction's value."]}, {"quantity": "reaction energy to the lowest product found", "definition": "The same equation's energy, to the lowest product of a separate search over sites and conformers, which a learned potential proposed and DFT relaxed. No path to that product was calculated. Its route or site, before it relaxed: with the molecule's Mg brought to an O atom bonded to two Si, and its C to a Si atom bonded to four O, across the bond between those. In it Si69 is bonded to O76, O60, O125 and C128; O81 is bonded to Si88, Si66 and Mg127; Mg127 is bonded to O80, O122, O81, C141, C140, C142, C139 and C138; C128 is bonded to H133, C132, C129 and Si69; C129 is bonded to H134, C130 and C128; C130 is bonded to H135, C129 and C131; C131 is bonded to H136, C132 and C130; C132 is bonded to H137, C131 and C128.", "eV": null, "withheld_because": ["The ligand is on a five-fold Si before the top saddle, which only cuts an Si–O bond, so this is probably a further reaction's value."]}], "notes": ["No rate is given, since the barrier or the vibrations that were calculated don't support one.", "HSE06-D3(BJ)'s exact exchange is on VASP's coarser grid (PRECFOCK = Fast). "], "states": {"about": "All of these are r²SCAN+rVV10's, unless a key names another method. An atom's number is its place in the cell, and a bonded neighbour is any atom within about 1.3 times the sum of the covalent radii, which at a saddle can be a mere contact. Energies count from the surface before the step, with any arriving gas far away. An imaginary wavenumber is from DFT's curvature along a direction that the optimiser's model gave, so its size is roughly a lower limit. A slab's gap and edges are those of the whole thin slab at its k-points, surface states and underside included, so they aren't the material's own. Where a molecule has no bound empty level, its LUMO is a state of its box. The dipole is the whole cell's, and is positive where its positive end is on top. Bader's charges are from VASP's smooth valence density, in basins that critic2 found, and in tests lay up to 0.23 e from those of our DFT code (about 6% of Si's, and 10% of H's). Bader's charges are left out where their basins were doubtful, and on a slab with covalent bonds between like atoms, where their signs can mislead. Hirshfeld's are on another scale, and are usually several times smaller. ", "in_order": [{"state": "the surface before the step", "is": "a minimum", "lengths_Å": {"O81–Si69": 1.61}, "bonded_neighbours_Å": {"Si69": "O76 1.60, O125 1.61, O81 1.61, O60 1.62", "O81": "Si69 1.61, Si88 1.61"}, "bader_charges_e": {"Si69": 3.24, "O81": -1.61}, "hirshfeld_charges_e": {"Si69": 0.57, "O81": -0.29}, "gap_eV": {"r²SCAN+rVV10": 6.52, "HSE06-D3(BJ)": 7.71}, "band_edges_from_the_vacuum_eV": {"r²SCAN+rVV10": {"highest_filled": -8.78, "lowest_empty": -2.26}, "HSE06-D3(BJ)": {"highest_filled": -9.72, "lowest_empty": -2.01}}, "dipole_e_Å": -0.37}, {"state": "the arriving gas", "is": "a molecule of MgC₁₀H₁₀", "lengths_Å": {"Mg127–C138": 2.32, "Mg127–C139": 2.32, "Mg127–C140": 2.32, "Mg127–C141": 2.32, "Mg127–C142": 2.32}, "bonded_neighbours_Å": {"Mg127": "10 C at 2.32 to 2.32", "C138": "H143 1.08, C139 1.42, C142 1.42, Mg127 2.32", "C139": "H144 1.08, C138 1.42, C140 1.42, Mg127 2.32", "C140": "H145 1.08, C141 1.42, C139 1.42, Mg127 2.32", "C141": "H146 1.08, C140 1.42, C142 1.42, Mg127 2.32", "C142": "H147 1.08, C141 1.42, C138 1.42, Mg127 2.32"}, "hirshfeld_charges_e": {"Mg127": 0.47, "C138": -0.1, "C139": -0.1, "C140": -0.1, "C141": -0.1, "C142": -0.1}, "homo_lumo_gap_eV": {"r²SCAN+rVV10": 5.28, "HSE06-D3(BJ)": 5.42}}, {"state": "the path's start", "is": "a minimum", "energy_eV": -0.43, "lengths_Å": {"Mg127–O81": 4.12, "C138–Si69": 3.93, "Mg127–C138": 2.32, "Mg127–C139": 2.33, "Mg127–C140": 2.33, "Mg127–C141": 2.32, "Mg127–C142": 2.32, "O81–Si69": 1.61}, "bonded_neighbours_Å": {"Si69": "O76 1.60, O125 1.61, O81 1.61, O60 1.62", "O81": "Si69 1.61, Si88 1.61", "Mg127": "10 C at 2.32 to 2.33", "C138": "H143 1.08, C139 1.42, C142 1.42, Mg127 2.32", "C139": "H144 1.08, C140 1.42, C138 1.42, Mg127 2.33", "C140": "H145 1.08, C139 1.42, C141 1.42, Mg127 2.33", "C141": "H146 1.08, C140 1.42, C142 1.42, Mg127 2.32", "C142": "H147 1.08, C141 1.42, C138 1.42, Mg127 2.32"}, "hirshfeld_charges_e": {"Si69": 0.57, "O81": -0.28, "Mg127": 0.47, "C138": -0.1, "C139": -0.09, "C140": -0.09, "C141": -0.1, "C142": -0.1}, "gap_eV": {"r²SCAN+rVV10": 3.21, "HSE06-D3(BJ)": 3.87}, "dipole_e_Å": -0.37}, {"state": "saddle 1", "is": "a saddle", "energy_eV": 1.25, "lengths_Å": {"Mg127–O81": 2.48, "C138–Si69": 2.32, "Mg127–C138": 2.34, "Mg127–C139": 3.53, "Mg127–C140": 4.04, "Mg127–C141": 3.4, "Mg127–C142": 2.17, "O81–Si69": 1.67}, "angles_deg": {"C138–Mg127–O81": 65, "C139–Mg127–O81": 81, "C140–Mg127–O81": 89, "C141–Mg127–O81": 89, "C142–Mg127–O81": 75, "Si69–O81–Mg127": 116, "Mg127–C138–Si69": 99, "O81–Si69–C138": 79}, "bonded_neighbours_Å": {"Si69": "O125 1.62, O76 1.63, O81 1.67, O60 1.70, C138 2.32", "O81": "Si88 1.63, Si69 1.67, Mg127 2.48", "Mg127": "H143 2.08, C142 2.17, C130 2.28, C131 2.28, C129 2.30, C132 2.31, C128 2.32, C138 2.34, O81 2.48", "C138": "H143 1.10, C139 1.42, C142 1.48, Si69 2.32, Mg127 2.34", "C139": "H144 1.08, C140 1.38, C138 1.42", "C140": "H145 1.08, C139 1.38, C141 1.41", "C141": "H146 1.08, C142 1.39, C140 1.41", "C142": "H147 1.09, C141 1.39, C138 1.48, Mg127 2.17"}, "hirshfeld_charges_e": {"Si69": 0.53, "O81": -0.27, "Mg127": 0.51, "C138": -0.12, "C139": -0.05, "C140": -0.07, "C141": -0.05, "C142": -0.12}, "gap_eV": {"r²SCAN+rVV10": 3.71, "HSE06-D3(BJ)": 4.4}, "dipole_e_Å": -0.19, "other_bonds_since_the_reactants": "Mg127–H143 formed"}, {"state": "intermediate 1", "is": "a minimum", "energy_eV": 1.18, "lengths_Å": {"Mg127–O81": 2.1, "C138–Si69": 2.07, "Mg127–C138": 2.37, "Mg127–C139": 3.7, "Mg127–C140": 4.25, "Mg127–C141": 3.59, "Mg127–C142": 2.3, "O81–Si69": 1.72}, "other_bonds_since_the_reactants": "Mg127–H143 formed"}, {"state": "saddle 2", "is": "a saddle", "energy_eV": 1.26, "lengths_Å": {"Mg127–O81": 2.05, "C138–Si69": 2.01, "Mg127–C138": 2.54, "Mg127–C139": 3.9, "Mg127–C140": 4.56, "Mg127–C141": 3.97, "Mg127–C142": 2.68, "O81–Si69": 1.74}, "angles_deg": {"C138–Mg127–O81": 66, "C139–Mg127–O81": 76, "C140–Mg127–O81": 81, "C141–Mg127–O81": 81, "C142–Mg127–O81": 75, "Si69–O81–Mg127": 116, "Mg127–C138–Si69": 89, "O81–Si69–C138": 85}, "bonded_neighbours_Å": {"Si69": "O125 1.64, O76 1.65, O81 1.74, O60 1.76, C138 2.01", "O81": "Si88 1.64, Si69 1.74, Mg127 2.05", "Mg127": "O81 2.05, H143 2.06, C131 2.32, C129 2.32, C130 2.33, C132 2.33, C128 2.33, C138 2.54, C142 2.68", "C138": "H143 1.11, C139 1.48, C142 1.49, Si69 2.01, Mg127 2.54", "C139": "H144 1.08, C140 1.36, C138 1.48", "C140": "H145 1.08, C139 1.36, C141 1.44", "C141": "H146 1.08, C142 1.36, C140 1.44", "C142": "H147 1.09, C141 1.36, C138 1.49, Mg127 2.68"}, "hirshfeld_charges_e": {"Si69": 0.5, "O81": -0.28, "Mg127": 0.53, "C138": -0.13, "C139": -0.05, "C140": -0.06, "C141": -0.05, "C142": -0.07}, "gap_eV": {"r²SCAN+rVV10": 3.53, "HSE06-D3(BJ)": 4.25}, "dipole_e_Å": -0.15, "other_bonds_since_the_reactants": "Mg127–H143 formed"}, {"state": "intermediate 2", "is": "a minimum", "energy_eV": 0.99, "lengths_Å": {"Mg127–O81": 2.08, "C138–Si69": 1.97, "Mg127–C138": 3.26, "Mg127–C139": 4.57, "Mg127–C140": 5.53, "Mg127–C141": 5.19, "Mg127–C142": 3.9, "O81–Si69": 1.74}, "bonded_neighbours_Å": {"Si69": "O125 1.65, O76 1.65, O81 1.74, O60 1.82, C138 1.97", "O81": "Si88 1.64, Si69 1.74, Mg127 2.08", "Mg127": "O81 2.08, O74 2.16, O126 2.29, C132 2.31, C128 2.32, C131 2.35, C129 2.37, C130 2.40", "C138": "H143 1.10, C139 1.48, C142 1.48, Si69 1.97", "C139": "H144 1.08, C140 1.36, C138 1.48", "C140": "H145 1.08, C139 1.36, C141 1.45", "C141": "H146 1.08, C142 1.36, C140 1.45", "C142": "H147 1.08, C141 1.36, C138 1.48"}, "hirshfeld_charges_e": {"Si69": 0.49, "O81": -0.27, "Mg127": 0.48, "C138": -0.14, "C139": -0.06, "C140": -0.07, "C141": -0.07, "C142": -0.07}, "gap_eV": {"r²SCAN+rVV10": 2.89, "HSE06-D3(BJ)": 3.63}, "dipole_e_Å": -0.5, "other_bonds_since_the_reactants": "O74–Mg127 and O126–Mg127 formed"}, {"state": "saddle 3", "is": "a saddle", "energy_eV": 2.77, "lengths_Å": {"Mg127–O81": 2.04, "C138–Si69": 1.89, "Mg127–C138": 2.97, "Mg127–C139": 4.2, "Mg127–C140": 5.08, "Mg127–C141": 4.79, "Mg127–C142": 3.61, "O81–Si69": 2.69}, "angles_deg": {"C138–Mg127–O81": 66, "C139–Mg127–O81": 80, "C140–Mg127–O81": 78, "C141–Mg127–O81": 71, "C142–Mg127–O81": 62, "Si69–O81–Mg127": 98, "Mg127–C138–Si69": 92, "O81–Si69–C138": 74}, "bonded_neighbours_Å": {"Si69": "O125 1.61, O76 1.64, O60 1.65, C138 1.89", "O81": "Si88 1.62, Si67 2.12, Mg127 2.04", "Mg127": "O74 2.02, O81 2.04, O126 2.44, H143 2.14, C132 2.33, C128 2.36, C131 2.36, C129 2.39, C130 2.40", "C138": "H143 1.10, C142 1.49, C139 1.51, Si69 1.89", "C139": "H144 1.08, C140 1.35, C138 1.51", "C140": "H145 1.08, C139 1.35, C141 1.45", "C141": "H146 1.08, C142 1.35, C140 1.45", "C142": "H147 1.08, C141 1.35, C138 1.49"}, "hirshfeld_charges_e": {"Si69": 0.53, "O81": -0.33, "Mg127": 0.47, "C138": -0.11, "C139": -0.05, "C140": -0.04, "C141": -0.04, "C142": -0.05}, "gap_eV": {"r²SCAN+rVV10": 3.62, "HSE06-D3(BJ)": 4.36}, "dipole_e_Å": -0.23, "other_bonds_since_the_reactants": "Si67–O81, O74–Mg127, O126–Mg127 and Mg127–H143 formed"}, {"state": "the path's end", "is": "a minimum", "energy_eV": 2.57, "lengths_Å": {"Mg127–O81": 2.11, "C138–Si69": 1.88, "Mg127–C138": 2.77, "Mg127–C139": 3.98, "Mg127–C140": 4.58, "Mg127–C141": 4.08, "Mg127–C142": 2.94, "O81–Si69": 3.08}, "bonded_neighbours_Å": {"Si69": "O125 1.61, O60 1.63, O76 1.63, C138 1.88", "O81": "Si88 1.66, Si67 1.76, Mg127 2.11", "Mg127": "O74 2.02, O81 2.11, H143 2.09, C128 2.30, C132 2.30, C131 2.32, C129 2.33, C130 2.35, Si67 2.80", "C138": "H143 1.10, C142 1.50, C139 1.51, Si69 1.88", "C139": "H144 1.08, C140 1.35, C138 1.51", "C140": "H145 1.08, C139 1.35, C141 1.45", "C141": "H146 1.08, C142 1.35, C140 1.45", "C142": "H147 1.08, C141 1.35, C138 1.50"}, "hirshfeld_charges_e": {"Si69": 0.54, "O81": -0.29, "Mg127": 0.5, "C138": -0.1, "C139": -0.04, "C140": -0.04, "C141": -0.04, "C142": -0.05}, "gap_eV": {"r²SCAN+rVV10": 3.49, "HSE06-D3(BJ)": 4.31}, "dipole_e_Å": -0.03, "other_bonds_since_the_reactants": "Si67–O81, O74–Mg127 and Mg127–H143 formed"}]}, "structures": {"about": "Positions in Å of the reacting groups and the atoms that hold them, with the vacuum along +z. The slab is periodic in its plane, so two bonded atoms may be printed a cell apart. The minima and saddles are r²SCAN+rVV10's.", "the path's start": "O60 6.79 5.05 11.67; Si67 2.31 6.70 13.30; Si69 6.91 5.11 13.29; O74 3.35 7.85 13.71; O76 7.94 6.26 13.71; O81 5.45 5.39 13.92; Si88 4.18 4.62 13.28; O125 7.43 3.68 13.82; O126 6.52 8.46 13.86; Mg127 5.17 4.33 17.89; C128 3.54 5.37 19.18; C129 2.89 4.42 18.36; C130 3.07 4.80 17.01; C131 3.83 6.00 16.99; C132 4.12 6.35 18.33; H133 3.58 5.37 20.26; H134 2.34 3.55 18.71; H135 2.66 4.28 16.15; H136 4.14 6.55 16.11; H137 4.68 7.22 18.65; C138 7.31 4.03 17.05; C139 7.42 4.16 18.45; C140 6.74 3.07 19.05; C141 6.21 2.26 18.01; C142 6.56 2.85 16.77; H143 7.74 4.70 16.32; H144 7.94 4.95 18.98; H145 6.65 2.88 20.11; H146 5.65 1.34 18.14; H147 6.30 2.47 15.79", "saddle 1": "O60 6.64 5.03 11.90; Si67 2.24 6.69 13.28; Si69 6.86 5.08 13.59; O74 3.30 7.82 13.70; O76 7.99 6.26 13.59; O81 5.28 5.42 14.00; Si88 4.09 4.62 13.21; O125 7.34 3.54 13.77; O126 6.50 8.42 13.82; Mg127 4.84 5.79 16.41; C128 4.21 6.28 18.59; C129 3.05 5.93 17.85; C130 2.89 6.89 16.82; C131 3.95 7.83 16.92; C132 4.76 7.45 18.02; H133 4.61 5.73 19.43; H134 2.39 5.10 18.05; H135 2.05 6.94 16.13; H136 4.10 8.70 16.29; H137 5.66 7.96 18.36; C138 7.05 5.25 15.89; C139 8.31 5.11 16.55; C140 8.32 3.92 17.26; C141 7.06 3.31 17.12; C142 6.22 4.11 16.35; H143 6.74 6.29 15.71; H144 9.10 5.85 16.51; H145 9.16 3.52 17.80; H146 6.80 2.31 17.45; H147 5.40 3.66 15.79", "saddle 2": "O60 6.58 4.99 11.98; Si67 2.21 6.69 13.25; Si69 6.87 5.10 13.71; O74 3.32 7.79 13.67; O76 8.03 6.25 13.49; O81 5.21 5.53 13.96; Si88 4.07 4.64 13.17; O125 7.33 3.52 13.80; O126 6.49 8.39 13.80; Mg127 4.79 6.51 15.71; C128 4.12 6.30 17.93; C129 3.00 6.70 17.16; C130 3.26 7.99 16.64; C131 4.57 8.38 17.06; C132 5.09 7.33 17.87; H133 4.23 5.36 18.46; H134 2.08 6.14 17.04; H135 2.57 8.60 16.07; H136 5.05 9.32 16.85; H137 6.06 7.31 18.34; C138 7.04 5.34 15.71; C139 8.39 5.10 16.25; C140 8.35 4.02 17.09; C141 6.99 3.55 17.17; C142 6.19 4.34 16.42; H143 6.85 6.42 15.86; H144 9.25 5.69 15.99; H145 9.20 3.58 17.59; H146 6.68 2.66 17.71; H147 5.15 4.11 16.21", "saddle 3": "O60 6.21 5.02 12.11; Si67 2.31 6.61 13.25; Si69 6.75 4.93 13.66; O74 3.18 7.95 13.75; O76 7.85 6.14 13.64; O81 4.25 5.89 13.74; Si88 3.67 4.61 12.93; O125 7.33 3.42 13.66; O126 6.38 8.35 13.81; Mg127 4.56 7.37 15.10; C128 4.24 6.85 17.38; C129 3.10 7.59 16.98; C130 3.52 8.90 16.63; C131 4.92 8.97 16.80; C132 5.37 7.70 17.27; H133 4.25 5.83 17.72; H134 2.08 7.22 16.94; H135 2.88 9.70 16.28; H136 5.54 9.84 16.64; H137 6.38 7.45 17.56; C138 6.29 4.98 15.49; C139 7.59 4.66 16.19; C140 7.39 3.60 17.00; C141 6.00 3.18 16.92; C142 5.34 3.98 16.06; H143 6.05 6.01 15.82; H144 8.51 5.20 16.03; H145 8.14 3.14 17.63; H146 5.57 2.36 17.48; H147 4.29 3.94 15.83", "the path's end": "O60 6.12 5.12 12.12; Si67 2.33 6.51 13.19; Si69 6.82 5.07 13.59; O74 3.15 7.91 13.77; O76 8.01 6.16 13.45; O81 3.82 5.75 13.75; Si88 3.45 4.45 12.80; O125 7.31 3.54 13.73; O126 6.52 8.34 13.80; Mg127 3.94 7.05 15.41; C128 3.22 6.65 17.56; C129 2.39 7.69 17.04; C130 3.21 8.81 16.78; C131 4.55 8.48 17.13; C132 4.55 7.15 17.63; H133 2.89 5.67 17.88; H134 1.33 7.62 16.85; H135 2.88 9.75 16.37; H136 5.40 9.14 17.07; H137 5.41 6.61 18.00; C138 6.20 5.45 15.32; C139 7.44 5.32 16.16; C140 7.24 4.35 17.08; C141 5.91 3.82 16.94; C142 5.26 4.47 15.96; H143 5.95 6.52 15.33; H144 8.33 5.91 16.01; H145 7.97 4.02 17.81; H146 5.49 3.01 17.54; H147 4.26 4.25 15.62"}, "run_times": ["search for the step's paths with the learned potential PET-MAD and D3(BJ) (147 atoms): 20,422 s on 16 vCPUs (AMD EPYC).", "first guesses at the step's saddles with the learned potential PET-MAD and D3(BJ) (147 atoms): 740 s on 16 vCPUs (AMD EPYC).", "searches for saddles and their ends with a learned potential, and not DFT, 2 runs (147 atoms): 44 to 509 s each on one shared H100.", "relaxations with a learned potential, and not DFT, 2 runs (147 atoms): 24 to 130 s each on one shared H100.", "checks of the proposed structures with the learned potential PET-MAD and D3(BJ), 2 runs (147 atoms): 19 to 33 s each on 8 vCPUs (AMD EPYC).", "r²SCAN+rVV10 relaxation in VASP, with the learned potential PET-MAD choosing the steps, 6 runs (126 to 147 atoms): 420 to 1,415 s each on 32 vCPUs (AMD EPYC, Intel Xeon).", "r²SCAN+rVV10 single point in VASP, after a rough start in RPBE, 13 runs (126 to 147 atoms): 281 to 2,763 s each on 32 vCPUs (AMD EPYC, Intel Xeon).", "r²SCAN+rVV10 relaxation of a molecule in VASP, with the learned potential PET-MAD choosing the steps, 2 runs (21 atoms): 1,641 to 1,974 s each on 8 vCPUs (AMD EPYC).", "r²SCAN+rVV10 single point of a molecule in VASP, after a rough start in RPBE (21 atoms): 213 s on 8 vCPUs (AMD EPYC).", "r²SCAN+rVV10 search for saddles and their ends in VASP, with the learned potential PET-MAD choosing the steps, 3 runs (147 atoms): 2,618 to 17,210 s each on 32 vCPUs (AMD EPYC, Intel Xeon).", "search for the lowest product with the learned potential PET-MAD and D3(BJ) (147 atoms): 369 s on 16 vCPUs (Intel Xeon).", "rev-vdW-DF2 single point in VASP, after a rough start in RPBE, 8 runs (126 to 147 atoms): 240 to 929 s each on 16 vCPUs (AMD EPYC, Intel Xeon).", "RPBE single point in VASP, after a rough start in RPBE, 8 runs (126 to 147 atoms): 208 to 573 s each on 16 vCPUs (AMD EPYC, Intel Xeon).", "HSE06-D3(BJ) single point in VASP, after a rough start in RPBE, 8 runs (126 to 147 atoms): 392 to 778 s each on 32 vCPUs (AMD EPYC, Intel Xeon).", "rev-vdW-DF2 single point of a molecule in VASP, after a rough start in RPBE (21 atoms): 155 s on 8 vCPUs (Intel Xeon).", "RPBE single point of a molecule in VASP, after a rough start in RPBE (21 atoms): 50 s on 8 vCPUs (AMD EPYC).", "HSE06-D3(BJ) single point of a molecule in VASP, after a rough start in RPBE (21 atoms): 111 s on 8 vCPUs (Intel Xeon).", "r²SCAN+rVV10 force constants by finite differences in VASP, 7 runs (126 to 147 atoms): 3,399 to 14,340 s each on 32 vCPUs (AMD EPYC, Intel Xeon).", "r²SCAN+rVV10 force constants by finite differences in VASP (21 atoms): 4,976 s on 8 vCPUs (Intel Xeon)."]}